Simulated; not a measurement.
{"formula": "SrAuSi3", "space_group": "I4mm", "property": "the elastic constants, and the bulk, shear and Young's moduli, in a hybrid", "method": {"name": "small strains in a hybrid, starting from the crystal as relaxed in PBE0", "program": "dft", "run_in": "PBE0", "as_run": ["The DFT code strained the relaxed crystal in PBE0. Its stresses are corrected for a coarse k-mesh by runs of r²SCAN. r²SCAN has next to no gap there, so a second coarse mesh checks that correction. With unscreened exchange a metal's shear constants may be further off."], "in_general": "The crystal is strained slightly along each independent direction, in the hybrid that relaxed it and its own magnetic order. Each cell's atoms are relaxed on a coarse k-mesh, and r²SCAN's change of stress on a fine one corrects for that, except in a magnetic or correlated insulator, or where a strain nearly closes r²SCAN's gap. The moduli are Hill's means at 0 K. The DFT code relaxes the crystal and each strained cell's atoms, and gives the stresses. Our own scripts combine them and fit the constants.", "caveats": ["Those differ slightly, which adds to the error of any difference between the runs, and can by itself fail a check."]}, "caution": "Some of these results are doubtful; see the notes after them.", "values": {"bulk_modulus_in_GPa": 90, "shear_modulus_in_GPa": 46, "Young's_modulus_in_GPa": 118}, "structure": {"cell": {"a": 4.397, "c": 9.999}, "sites": [["Sr", "2a", 0, 0, 0], ["Au", "2a", 0, 0, 0.3646], ["Si", "2a", 0, 0, 0.6167], ["Si", "4b", 0, 0.5, 0.2407]], "relaxed_in": "PBE0", "starting_structure": "a calculated one from the Materials Project"}, "notes_on_the_results": {"notes": ["The DFT code strained the relaxed crystal in PBE0. Its stresses are corrected for a coarse k-mesh by runs of r²SCAN. r²SCAN has next to no gap there, so a second coarse mesh checks that correction. With unscreened exchange a metal's shear constants may be further off.", "Elastic constants in GPa (atoms relaxed under strains of about 2%, x along a and y in the plane of a and b): C₁₁ = 140, C₁₂ = 76.6, C₁₃ = 57.2, C₃₃ = 152, C₄₄ = 61.9, C₆₆ = 34.2.", "A polycrystal, by Hill's mean: bulk modulus 90.4 GPa, shear modulus 45.8 GPa, Young's modulus 118 GPa, Poisson's ratio 0.28.", "With 243 k-points on the coarse mesh in place of 147, the bulk and shear moduli are 90.3 and 47.3 GPa, and single strains' stiffnesses move by up to 19%.", "Held at PBE0's lattice and not its own, and with its atoms relaxed, r²SCAN gives a bulk modulus of 91.1 GPa and a shear modulus of 46.8 GPa."], "on_the_method": {"caveats": ["With 243 k-points on the coarse mesh in place of 147, the bulk and shear moduli are 90.3 and 47.3 GPa, and single strains' stiffnesses move by up to 19%."]}}, "run_times": {"this_calculation": ["r²SCAN relaxation in a fixed cell for the elastic constants, 5 runs (5 atoms, 16×16×16 k-mesh): from 60 s to 1.7 min (both of those: 4 steps) on 16 vCPUs, summing to 7.2 min.", "PBE0 relaxation in a fixed cell for the elastic constants, 4 runs (5 atoms, 147 k-points): from 2.8 min (5 steps) to 6.9 min (6 steps) on 16 vCPUs, summing to 17 min.", "r²SCAN single point for the elastic constants, 8 runs (5 atoms): from 6 s (147 k-points) to 9 s (243 k-points) on 4 vCPUs (AMD EPYC), summing to 58 s.", "r²SCAN single point for the elastic constants, 4 runs (5 atoms, 16×16×16 k-mesh): 13 to 26 s each on 16 vCPUs, summing to 81 s.", "PBE0 single point for the elastic constants, 4 runs (5 atoms, 243 k-points): 68 s to 2.8 min each on 16 vCPUs, summing to 8.0 min.", "Together these used 9.1 vCPU-hours."]}}